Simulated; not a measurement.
{"material": "Im-3m Cr(100) on P31c Si₃N₄(10-10)", "family": "metals on semiconductors and insulators", "design": {"substrate": "Si3N4 P31c", "film": "Cr", "fit": 1}, "method": "One abrupt interface between two stoichiometric slabs in vacuum, at 0 K, with the film strained to the substrate. Indices are on the axes of each space group's standard setting. Each crystal was relaxed beforehand in r²SCAN+rVV10 in VASP. The learned potential PET-MAD ranked its faces and endings, and with D3 chose the arrangement, and but for magnetic metals and some other magnets set the film's thinning and inner displacements and each slab's far face, which DFT holds as they are. r²SCAN+rVV10 in our DFT code (PAW, 480 eV, dipole correction) relaxed up to 6 Å on each side of the interface, and the same atoms of each slab alone, for up to three pairs of endings. The values are those of the pair with the highest work of separation less the cost of its two cuts, which is the potential's less what the bare slabs gain in DFT. Band edges are those of the unstrained bulk crystals in HSE06, plus any spin–orbit shift from r²SCAN in VASP, lined up by the atoms' potentials in each slab's middle, and followed to the interface along any field there.", "check_against_measurements": {"summary": "The barriers were compared with published measurements on 249 pairs, whatever face was measured and with a pair's two barriers related by its measured gap, and were 0.45 eV off for electrons and 0.53 for holes (root mean square), with the largest misses on wide gaps. Their differences between two substrates under one metal beat predicting none, though for electrons only narrowly without the gaps of over 5 eV, but those between two metals on one substrate didn't: they were 0.44 eV off against 0.38, though 70% of those measured at 0.2 eV or more had the right sign. The works were compared with those of 62 pairs, mostly from liquid drops on ceramics or glass and then raised by 28% (the median by which the solid metals' calculated surface energies exceed their liquids' measured surface tensions), and were 0.76 J/m² too high on average, most of all on nitrides, SiC and diamond, and their differences were worse than predicting none (1.04 against 0.54 J/m²). The dipole is unchecked. Where two metals' barriers were calculated to differ by 0.65 eV or more, the measured difference was typically a third of that, so a ranking of metals is the calculation's, and may not hold in real contacts. The 25 electron barriers that were calculated at 0.6 eV or less, with 1.5 eV or more for holes, were 0.5 eV too low on average. About a fifth of the library was added after this comparison: most of its magnets, ordered alloys and semimetals, every crystal of over 24 atoms, and those with Pr, Nd or a noble gas. Eleven electron barriers with those metals, seven of them Cr's, were then 0.77 eV off, or 0.43 without Cr on BN, which was 2.2 eV too low. Three more were stopped unfinished.", "properties": {"electron barrier": {"bar": "missed, with an error in a change of substrate of 0.63 eV, against a bar of 0.40 and 1.31 for predicting no change", "least_change_taken_as_resolved": "0.65 eV"}, "hole barrier": {"bar": "missed, with an error in a change of substrate of 0.80 eV, against a bar of 0.40 and 1.71 for predicting no change", "least_change_taken_as_resolved": "0.8 eV"}}, "failed": {"a barrier's change between two metals on one substrate": "an error of 0.44 eV, against a bar of 0.40 and 0.38 for predicting no change", "work of separation": "an error in a change of 1.04 J/m², against a bar of 0.45 and 0.54 for predicting no change"}}, "known_limit": "Against measurements of liquid metals on crystals with a gap, this method's works of separation did worse than predicting no change. They are those of ideal, clean faces, and can be many times the measured ones, above all on diamond, SiC and nitrides.", "warnings": ["r²SCAN makes chromium's moments several times too large, and its real order is a spin-density wave, so these values needn't be real chromium's.", "Only those faces of Si₃N₄ that have small cells were tried, so it may have one of lower energy.", "Chromium's calculated lattice constant is 2.3% over the measured one, so the strains aren't real chromium's.", "Nothing tests how far the two crystals would react in time, or whether this interface could be grown. Other faces, endings or oxygen contents can give very different values."], "caution": "Some of these results are doubtful; see the notes after them.", "substrate": {"formula": "Si3N4", "space_group": "P31c", "lattice_lengths_A": [7.744, 7.744, 5.614], "face": "(10-10)", "cells_in_the_ending": 1, "outer_planes_before_relaxing": "Si, SiN at 0.7 Å, N₄ at 1.2 Å, Si at 1.7 Å (the cut goes through a plane of Si₂, and leaves it partly filled, with Si)", "on_the_relaxed_bare_face": "each element's outermost atom lies at a depth of 0.0 Å for Si and 0.1 Å for N", "hse06_gap_eV": 6.14, "r2scan_rvv10_gap_without_spin_orbit_coupling_eV": 5.31, "spin_orbit_coupling_included": false, "bare_ionisation_energy_eV": 6.66, "bare_electron_affinity_eV": 0.52}, "film": {"formula": "Cr", "space_group": "Im-3m", "lattice_lengths_A": [2.951, 2.951, 2.951], "face": "(100)", "cells_in_the_ending": 1, "outer_planes_before_relaxing": "Cr, Cr at 1.5 Å, Cr at 3.0 Å", "space_group_note": "The group is that without the spins. The cell was relaxed in a magnetic order of lower symmetry.", "note": "The lattice lengths are the unstrained crystal's, and the bare levels the strained film's.", "bare_work_function_eV": 3.85}, "fit": "10 cells of Cr(100) on 2 of Si₃N₄(10-10), with [010] along [0001], in 86.9 Å² and 248 atoms; the film is strained by +5.0% and −4.9% in the plane and −0.1% along its normal", "values": {"electron_barrier_eV": 3.5, "hole_barrier_eV": 2.64, "work_of_separation_J_per_m2": 2.74, "shortest_distance_across_A": 2.08, "interface_dipole_eV": -0.17}, "standard_errors": {}, "definitions": {"electron_barrier_eV": "The substrate's conduction edge less the Fermi level.", "hole_barrier_eV": "The Fermi level less the substrate's valence edge.", "work_of_separation_J_per_m2": "The energy to part the interface into two relaxed slabs, with the film still strained.", "shortest_distance_across_A": "The shortest distance between an atom of the substrate and one of the film.", "interface_dipole_eV": "How far joining raises the film's levels against the substrate's, from where a common vacuum level puts them."}, "search": ["the learned potential PET-MAD, with D3's dispersion, relaxed 32 placings of 2 pairs of endings, and has a work of separation of 3.09 J/m² for this one", "Si₃N₄ ends, before relaxing and in one cell of its face, in Si, SiN at 0.7 Å, N₄ at 1.2 Å, Si at 1.7 Å (the cut goes through a plane of Si₂, and leaves it partly filled, with Si)", "Cr ends, before relaxing and in one cell of its face, in Cr, Cr at 1.5 Å, Cr at 3.0 Å", "the potential has no spin, and was given V in place of Cr", "in the search, magnetic Cr kept its bulk's structure throughout"], "other_endings": ["in the same DFT with Si₃N₄ ending in N₂, Si₂N at 0.5 Å, Si at 1.1 Å, Si at 1.7 Å (the cut goes through a plane of N₄, and leaves it partly filled, with N₂), which ranks 0.12 J/m² behind: electron barrier 3.96 eV, hole barrier 2.18 eV, dipole −2.41 eV and work of separation 2.85 J/m², with a bare ionisation energy of 8.44 eV for Si₃N₄ and Cr–N nearest across (its joined cell's furthest atom, of Si, moved 1.38 Å; less sure, for a rearranged joined cell, a rearranged bare slab and the start of a reaction or of mixing)"], "bonding": "shortest distance across 2.08 Å (Cr–N, the film's atom first); contacts within 1.17 times their covalent radii and 0.7 Å of both atoms' shortest: Cr–N 13.8 per nm² at 2.08–2.30 Å, Cr–Si 19.6 per nm² at 2.31–2.91 Å", "magnetism": ["bulk Cr is antiferromagnetic, with 2.7 µB on Cr, which came lowest from 3 collinear starts in VASP's r²SCAN before it was relaxed, by 293 meV for each magnetic atom; longer and non-collinear orders weren't tried, and the real crystal's may differ", "in our DFT code's spheres, which differ from VASP's, its magnetic atoms nearest the interface have 2.2 to 3.0 µB on Cr, against 3.3 µB on Cr at the bare face; inside the slab they have 2.5 to 2.6 µB on Cr", "Cr's cells are counted as magnetic ones, and its slab's moments needn't cancel", "with spins started as in the bulk, the joined cell has −4.5 µB, and its parts 0.0"], "moments_of_the_structures_atoms_bohr_magnetons": [0.0, 0.0, -0.0, -0.0, -0.0, -0.0, -0.0, 0.0, 0.0, 0.0, -0.0, -0.0, -0.0, -0.0, -0.0, -0.0, -0.0, 0.0, 0.0, 0.0, -0.0, -0.0, 0.0, -0.0, -0.0, -0.0, 0.0, -0.0, 0.0, -0.0, 0.0, 0.0, -0.0, -0.0, -0.0, 0.0, 0.0, 0.0, 0.0, 0.0, -0.0, 0.0, 0.0, -0.0, 0.0, 0.0, 0.0, 0.0, 0.0, 0.0, 0.0, 0.0, 0.0, 0.0, 0.0, 0.0, 0.0, 0.0, 0.0, 0.0, 0.0, 0.0, 0.0, 0.0, 0.0, 0.0, 0.0, 0.0, 0.0, 0.0, 0.0, 0.0, 0.01, 0.0, 0.0, 0.01, 0.01, -0.06, -0.0, -0.03, 0.03, 0.01, -0.02, -0.0, 0.0, 0.0, -0.0, -0.0, -0.0, -0.0, 0.0, 0.0, 0.0, 0.0, 0.0, -0.0, -0.0, -0.0, -0.0, -0.0, -0.0, 0.0, 0.0, -0.0, -0.0, 0.0, -0.0, 0.0, 0.0, 0.0, 0.0, -0.0, -0.0, 0.0, -0.0, -0.0, -0.0, 0.0, 0.0, 0.0, 0.0, 0.0, 0.0, 0.0, -0.0, -0.0, -0.0, 0.0, 0.0, 0.0, 0.0, 0.0, 0.0, -0.0, 0.0, -0.0, -0.0, -0.0, -0.0, -0.0, 0.0, 0.0, -0.0, -0.0, 0.0, -0.0, 0.0, 0.0, 0.0, 0.0, 0.0, 0.0, -0.0, 0.0, 0.0, -0.0, 0.0, 0.01, 0.0, 0.0, 0.01, 0.0, 0.02, -0.02, 0.01, 0.01, 0.0, -0.04, -3.31, 2.67, -2.48, 2.54, -2.54, 2.54, -2.65, 2.58, -3.31, 2.67, -2.5, 2.56, -2.55, 2.61, -2.63, 2.52, -3.31, 2.67, -2.51, 2.52, -2.48, 2.43, -2.59, 2.95, -3.31, 2.67, -2.49, 2.5, -2.47, 2.52, -2.38, 2.25, -3.3, 2.67, -2.49, 2.52, -2.55, 2.43, -2.46, 2.74, -3.31, 2.67, -2.48, 2.54, -2.55, 2.54, -2.64, 2.78, -3.31, 2.67, -2.5, 2.56, -2.56, 2.61, -2.65, 2.7, -3.31, 2.67, -2.5, 2.53, -2.46, 2.48, -2.53, 2.76, -3.3, 2.67, -2.48, 2.51, -2.41, 2.51, -2.27, 2.24, -3.31, 2.67, -2.49, 2.52, -2.54, 2.42, -2.41, 2.65], "structure": {"cell_A": [[5.614, 0.0, 0.0], [0.0, 15.488, 0.0], [0.0, 0.0, 44.8]], "symbols": "Si Si N N N N N Si Si Si Si N N N N N N Si Si Si Si N N N N N Si Si Si Si N N N N N Si Si Si Si N N N N N N Si Si Si Si N N N N N Si Si Si Si N N N N N Si Si Si Si N N N N N N Si Si Si Si N N N N N Si Si Si Si N N N N N Si Si Si Si N N N N N N Si Si Si Si N N N N N Si Si Si Si N N N N N Si Si Si Si N N N N N N Si Si Si Si N N N N N Si Si Si Si N N N N N Si Si Si Si N N N N N N Si Si Si Si N N N N N Si Si Cr Cr Cr Cr Cr Cr Cr Cr Cr Cr Cr Cr Cr Cr Cr Cr Cr Cr Cr Cr Cr Cr Cr Cr Cr Cr Cr Cr Cr Cr Cr Cr Cr Cr Cr Cr Cr Cr Cr Cr Cr Cr Cr Cr Cr Cr Cr Cr Cr Cr Cr Cr Cr Cr Cr Cr Cr Cr Cr Cr Cr Cr Cr Cr Cr Cr Cr Cr Cr Cr Cr Cr Cr Cr Cr Cr Cr Cr Cr Cr", "substrate_atoms": 168, "positions_from_the_learned_potential_A": [[5.57, 0.75, 7.1], [2.64, 2.34, 7.72], [1.6, 1.05, 7.24], [4.28, 1.63, 7.57], [2.19, 3.83, 7.37], [0.08, 6.88, 7.59], [2.95, 6.31, 7.95], [1.68, 7.31, 8.2], [4.45, 6.42, 8.71], [4.41, 1.58, 9.39], [2.66, 4.72, 8.69], [4.35, 4.86, 9.38], [2.89, 2.3, 9.54], [1.59, 7.73, 9.87], [4.46, 7.7, 9.88], [0.17, 2.43, 9.88], [1.47, 4.97, 10.0], [5.58, 4.11, 10.31], [1.6, 1.61, 10.4], [1.62, 6.41, 10.95], [4.44, 7.4, 11.56], [0.22, 6.51, 11.97], [3.02, 6.5, 11.95], [5.3, 3.87, 12.05], [1.53, 1.69, 12.12], [4.34, 1.16, 12.43], [5.61, 2.3, 12.7], [5.61, 5.22, 13.08], [2.81, 1.35, 13.25], [2.81, 6.17, 13.63], [1.53, 5.03, 13.9], [4.34, 5.56, 14.21], [2.49, 7.74, 14.28], [0.22, 2.66, 14.38], [3.02, 2.63, 14.4], [1.64, 3.56, 14.82], [4.45, 2.56, 15.4], [4.45, 5.5, 15.94], [2.81, 0.22, 15.97], [4.34, 1.03, 16.21], [3.02, 6.32, 16.5], [1.64, 3.87, 16.52], [4.45, 3.87, 16.52], [0.22, 6.32, 16.54], [1.53, 1.03, 16.82], [5.61, 0.22, 17.07], [1.64, 5.5, 17.1], [1.64, 2.56, 17.64], [4.45, 3.56, 18.22], [0.22, 2.63, 18.63], [3.02, 2.66, 18.65], [5.3, 0.0, 18.75], [1.53, 5.56, 18.83], [4.34, 5.03, 19.13], [5.61, 6.17, 19.4], [5.61, 1.35, 19.79], [2.81, 5.22, 19.95], [2.81, 2.3, 20.34], [1.53, 1.16, 20.61], [4.35, 1.72, 20.9], [2.45, 3.89, 20.99], [0.25, 6.52, 21.08], [3.04, 6.51, 21.08], [1.66, 7.42, 21.52], [4.46, 6.46, 22.05], [4.42, 1.67, 22.61], [2.78, 4.16, 22.66], [4.32, 4.95, 22.88], [3.0, 2.5, 23.12], [1.64, 15.48, 23.2], [4.47, 0.02, 23.13], [0.14, 2.52, 23.36], [1.54, 4.96, 23.61], [5.58, 4.28, 23.82], [1.64, 1.65, 23.64], [1.77, 6.48, 24.52], [4.53, 7.31, 24.9], [0.42, 6.73, 25.58], [3.19, 6.44, 25.51], [5.15, 4.05, 25.48], [1.48, 1.72, 25.34], [4.22, 1.28, 25.46], [5.5, 2.4, 25.44], [2.69, 0.78, 26.22], [5.57, 8.5, 7.1], [2.64, 10.08, 7.72], [1.6, 8.8, 7.24], [4.28, 9.38, 7.57], [2.19, 11.58, 7.37], [0.08, 14.63, 7.59], [2.95, 14.06, 7.95], [1.68, 15.06, 8.2], [4.45, 14.17, 8.71], [4.41, 9.33, 9.39], [2.66, 12.46, 8.69], [4.35, 12.6, 9.38], [2.89, 10.05, 9.54], [1.59, 15.47, 9.87], [4.46, 15.45, 9.88], [0.17, 10.17, 9.88], [1.47, 12.72, 10.0], [5.58, 11.85, 10.31], [1.6, 9.36, 10.4], [1.62, 14.16, 10.95], [4.44, 15.14, 11.56], [0.22, 14.25, 11.97], [3.02, 14.25, 11.95], [5.3, 11.62, 12.05], [1.53, 9.43, 12.12], [4.34, 8.9, 12.43], [5.61, 10.05, 12.7], [5.61, 12.97, 13.08], [2.81, 9.09, 13.25], [2.81, 13.92, 13.63], [1.53, 12.77, 13.9], [4.34, 13.3, 14.21], [2.49, 15.49, 14.28], [0.22, 10.41, 14.38], [3.02, 10.37, 14.4], [1.64, 11.3, 14.82], [4.45, 10.3, 15.4], [4.45, 13.24, 15.94], [2.81, 7.97, 15.97], [4.34, 8.77, 16.21], [3.02, 14.07, 16.5], [1.64, 11.62, 16.52], [4.45, 11.62, 16.52], [0.22, 14.07, 16.54], [1.53, 8.77, 16.82], [5.61, 7.97, 17.07], [1.64, 13.24, 17.1], [1.64, 10.3, 17.64], [4.45, 11.3, 18.22], [0.22, 10.37, 18.63], [3.02, 10.41, 18.65], [5.3, 7.74, 18.75], [1.53, 13.3, 18.83], [4.34, 12.77, 19.13], [5.61, 13.92, 19.4], [5.61, 9.09, 19.79], [2.81, 12.97, 19.95], [2.81, 10.05, 20.34], [1.53, 8.9, 20.61], [4.33, 9.43, 20.92], [2.5, 11.63, 21.03], [0.24, 14.24, 21.09], [3.04, 14.23, 21.12], [1.65, 15.15, 21.51], [4.47, 14.14, 22.1], [4.44, 9.38, 22.66], [2.79, 11.87, 22.73], [4.32, 12.7, 23.08], [3.0, 10.22, 23.22], [1.71, 7.71, 23.23], [4.52, 7.72, 23.2], [0.19, 10.27, 23.22], [1.53, 12.67, 23.68], [5.61, 11.86, 23.96], [1.59, 9.35, 23.67], [1.58, 14.23, 24.44], [4.5, 15.19, 24.8], [0.23, 14.45, 25.5], [2.94, 14.63, 25.46], [5.41, 11.58, 25.69], [1.47, 9.35, 25.4], [4.26, 8.97, 25.44], [5.56, 9.91, 26.08], [2.9, 9.95, 26.16], [5.56, 9.94, 37.7], [4.15, 11.49, 36.23], [5.56, 9.94, 34.75], [4.15, 11.49, 33.28], [5.56, 9.94, 31.8], [4.15, 11.49, 30.33], [5.56, 9.94, 28.85], [4.15, 11.49, 27.38], [5.56, 6.85, 37.7], [4.15, 8.39, 36.23], [5.56, 6.85, 34.75], [4.15, 8.39, 33.28], [5.56, 6.85, 31.8], [4.15, 8.39, 30.33], [5.56, 6.85, 28.85], [4.15, 8.39, 27.38], [5.56, 3.75, 37.7], [4.15, 5.3, 36.23], [5.56, 3.75, 34.75], [4.15, 5.3, 33.28], [5.56, 3.75, 31.8], [4.15, 5.3, 30.33], [5.56, 3.75, 28.85], [4.15, 5.3, 27.38], [5.56, 0.65, 37.7], [4.15, 2.2, 36.23], [5.56, 0.65, 34.75], [4.15, 2.2, 33.28], [5.56, 0.65, 31.8], [4.15, 2.2, 30.33], [5.56, 0.65, 28.85], [4.15, 2.2, 27.38], [5.56, 13.04, 37.7], [4.15, 14.59, 36.23], [5.56, 13.04, 34.75], [4.15, 14.59, 33.28], [5.56, 13.04, 31.8], [4.15, 14.59, 30.33], [5.56, 13.04, 28.85], [4.15, 14.59, 27.38], [2.75, 9.94, 37.7], [1.35, 11.49, 36.23], [2.75, 9.94, 34.75], [1.35, 11.49, 33.28], [2.75, 9.94, 31.8], [1.35, 11.49, 30.33], [2.75, 9.94, 28.85], [1.35, 11.49, 27.38], [2.75, 6.85, 37.7], [1.35, 8.39, 36.23], [2.75, 6.85, 34.75], [1.35, 8.39, 33.28], [2.75, 6.85, 31.8], [1.35, 8.39, 30.33], [2.75, 6.85, 28.85], [1.35, 8.39, 27.38], [2.75, 3.75, 37.7], [1.35, 5.3, 36.23], [2.75, 3.75, 34.75], [1.35, 5.3, 33.28], [2.75, 3.75, 31.8], [1.35, 5.3, 30.33], [2.75, 3.75, 28.85], [1.35, 5.3, 27.38], [2.75, 0.65, 37.7], [1.35, 2.2, 36.23], [2.75, 0.65, 34.75], [1.35, 2.2, 33.28], [2.75, 0.65, 31.8], [1.35, 2.2, 30.33], [2.75, 0.65, 28.85], [1.35, 2.2, 27.38], [2.75, 13.04, 37.7], [1.35, 14.59, 36.23], [2.75, 13.04, 34.75], [1.35, 14.59, 33.28], [2.75, 13.04, 31.8], [1.35, 14.59, 30.33], [2.75, 13.04, 28.85], [1.35, 14.59, 27.38]], "relaxed_positions_A": [[5.57, 0.75, 7.1], [2.64, 2.34, 7.72], [1.6, 1.05, 7.24], [4.28, 1.63, 7.57], [2.19, 3.83, 7.37], [0.08, 6.88, 7.59], [2.95, 6.31, 7.95], [1.68, 7.31, 8.2], [4.45, 6.42, 8.71], [4.41, 1.58, 9.39], [2.66, 4.72, 8.69], [4.35, 4.86, 9.38], [2.89, 2.3, 9.54], [1.59, 7.73, 9.87], [4.46, 7.7, 9.88], [0.17, 2.43, 9.88], [1.47, 4.97, 10.0], [5.58, 4.11, 10.31], [1.6, 1.61, 10.4], [1.62, 6.41, 10.95], [4.44, 7.4, 11.56], [0.22, 6.51, 11.97], [3.02, 6.5, 11.95], [5.3, 3.87, 12.05], [1.53, 1.69, 12.12], [4.34, 1.16, 12.43], [5.61, 2.3, 12.7], [5.61, 5.22, 13.08], [2.81, 1.35, 13.25], [2.81, 6.17, 13.63], [1.53, 5.03, 13.9], [4.34, 5.56, 14.21], [2.49, 7.74, 14.28], [0.22, 2.66, 14.38], [3.02, 2.63, 14.4], [1.64, 3.56, 14.82], [4.45, 2.56, 15.4], [4.45, 5.5, 15.94], [2.81, 0.22, 15.97], [4.34, 1.03, 16.21], [3.02, 6.32, 16.5], [1.64, 3.87, 16.52], [4.45, 3.87, 16.52], [0.22, 6.32, 16.54], [1.53, 1.03, 16.82], [5.61, 0.22, 17.07], [1.64, 5.5, 17.1], [1.64, 2.56, 17.64], [4.45, 3.56, 18.22], [0.22, 2.63, 18.63], [3.02, 2.66, 18.65], [5.3, 0.0, 18.75], [1.53, 5.56, 18.83], [4.34, 5.03, 19.13], [5.61, 6.17, 19.4], [5.61, 1.35, 19.79], [2.81, 5.22, 19.95], [2.81, 2.3, 20.34], [1.53, 1.16, 20.61], [4.33, 1.69, 20.9], [2.47, 3.88, 20.98], [0.24, 6.53, 21.07], [3.04, 6.51, 21.08], [1.66, 7.42, 21.51], [4.46, 6.45, 22.07], [4.43, 1.66, 22.62], [2.79, 4.13, 22.65], [4.33, 4.93, 22.86], [3.0, 2.48, 23.17], [1.66, 15.5, 23.22], [4.48, 0.03, 23.19], [0.18, 2.53, 23.21], [1.53, 4.94, 23.52], [5.61, 4.19, 23.75], [1.6, 1.67, 23.7], [1.77, 6.44, 24.42], [4.5, 7.3, 24.9], [0.43, 6.67, 25.5], [3.19, 6.34, 25.36], [5.27, 4.07, 25.44], [1.39, 1.71, 25.44], [4.18, 1.32, 25.62], [5.45, 2.46, 25.85], [2.61, 0.75, 26.25], [5.57, 8.5, 7.1], [2.64, 10.08, 7.72], [1.6, 8.8, 7.24], [4.28, 9.38, 7.57], [2.19, 11.58, 7.37], [0.08, 14.63, 7.59], [2.95, 14.06, 7.95], [1.68, 15.06, 8.2], [4.45, 14.17, 8.71], [4.41, 9.33, 9.39], [2.66, 12.46, 8.69], [4.35, 12.6, 9.38], [2.89, 10.05, 9.54], [1.59, 15.47, 9.87], [4.46, 15.45, 9.88], [0.17, 10.17, 9.88], [1.47, 12.72, 10.0], [5.58, 11.85, 10.31], [1.6, 9.36, 10.4], [1.62, 14.16, 10.95], [4.44, 15.14, 11.56], [0.22, 14.25, 11.97], [3.02, 14.25, 11.95], [5.3, 11.62, 12.05], [1.53, 9.43, 12.12], [4.34, 8.9, 12.43], [5.61, 10.05, 12.7], [5.61, 12.97, 13.08], [2.81, 9.09, 13.25], [2.81, 13.92, 13.63], [1.53, 12.77, 13.9], [4.34, 13.3, 14.21], [2.49, 15.49, 14.28], [0.22, 10.41, 14.38], [3.02, 10.37, 14.4], [1.64, 11.3, 14.82], [4.45, 10.3, 15.4], [4.45, 13.24, 15.94], [2.81, 7.97, 15.97], [4.34, 8.77, 16.21], [3.02, 14.07, 16.5], [1.64, 11.62, 16.52], [4.45, 11.62, 16.52], [0.22, 14.07, 16.54], [1.53, 8.77, 16.82], [5.61, 7.97, 17.07], [1.64, 13.24, 17.1], [1.64, 10.3, 17.64], [4.45, 11.3, 18.22], [0.22, 10.37, 18.63], [3.02, 10.41, 18.65], [5.3, 7.74, 18.75], [1.53, 13.3, 18.83], [4.34, 12.77, 19.13], [5.61, 13.92, 19.4], [5.61, 9.09, 19.79], [2.81, 12.97, 19.95], [2.81, 10.05, 20.34], [1.53, 8.9, 20.61], [4.33, 9.43, 20.92], [2.51, 11.63, 21.03], [0.23, 14.25, 21.1], [3.04, 14.23, 21.13], [1.65, 15.16, 21.53], [4.46, 14.16, 22.13], [4.44, 9.38, 22.67], [2.8, 11.86, 22.73], [4.33, 12.68, 23.06], [3.01, 10.2, 23.24], [1.71, 7.72, 23.2], [4.51, 7.74, 23.21], [0.2, 10.25, 23.25], [1.55, 12.66, 23.67], [5.61, 11.85, 23.96], [1.6, 9.33, 23.72], [1.63, 14.22, 24.44], [4.54, 15.23, 24.88], [0.29, 14.43, 25.46], [3.0, 14.63, 25.48], [5.37, 11.54, 25.66], [1.43, 9.27, 25.46], [4.22, 8.85, 25.69], [5.55, 9.89, 26.15], [2.81, 9.81, 26.36], [5.34, 9.75, 37.8], [3.93, 11.3, 36.33], [5.34, 9.75, 34.85], [3.93, 11.3, 33.38], [5.34, 9.75, 31.85], [3.94, 11.3, 30.37], [5.38, 9.78, 28.76], [4.08, 11.64, 27.32], [5.34, 6.66, 37.8], [3.93, 8.21, 36.33], [5.34, 6.66, 34.85], [3.93, 8.21, 33.38], [5.33, 6.66, 31.89], [3.94, 8.18, 30.4], [5.32, 6.54, 28.91], [3.97, 8.03, 27.6], [5.34, 3.56, 37.8], [3.93, 5.11, 36.33], [5.34, 3.56, 34.85], [3.93, 5.11, 33.38], [5.33, 3.57, 31.92], [3.91, 5.1, 30.41], [5.34, 3.58, 28.99], [3.65, 5.13, 27.0], [5.34, 0.46, 37.8], [3.93, 2.01, 36.33], [5.34, 0.46, 34.85], [3.93, 2.01, 33.38], [5.34, 0.47, 31.93], [3.93, 2.03, 30.48], [5.34, 0.47, 29.03], [4.08, 1.95, 27.71], [5.34, 12.85, 37.8], [3.93, 14.4, 36.33], [5.34, 12.85, 34.85], [3.93, 14.4, 33.38], [5.34, 12.84, 31.92], [3.92, 14.42, 30.46], [5.33, 12.93, 29.03], [3.77, 14.35, 27.54], [2.53, 9.75, 37.8], [1.13, 11.3, 36.33], [2.53, 9.75, 34.85], [1.13, 11.3, 33.38], [2.53, 9.75, 31.87], [1.14, 11.3, 30.38], [2.55, 9.72, 28.86], [1.14, 11.66, 27.39], [2.53, 6.66, 37.8], [1.13, 8.21, 36.33], [2.53, 6.66, 34.85], [1.13, 8.21, 33.38], [2.53, 6.66, 31.89], [1.13, 8.19, 30.34], [2.48, 6.57, 28.91], [1.14, 7.77, 27.18], [2.53, 3.56, 37.8], [1.13, 5.11, 36.33], [2.53, 3.56, 34.85], [1.13, 5.11, 33.38], [2.53, 3.57, 31.91], [1.11, 5.1, 30.43], [2.53, 3.6, 28.91], [0.74, 5.07, 26.9], [2.53, 0.46, 37.8], [1.13, 2.01, 36.33], [2.53, 0.46, 34.85], [1.13, 2.01, 33.38], [2.53, 0.47, 31.9], [1.13, 2.04, 30.47], [2.52, 0.45, 28.92], [1.21, 2.12, 27.68], [2.53, 12.85, 37.8], [1.13, 14.4, 36.33], [2.53, 12.85, 34.85], [1.13, 14.4, 33.38], [2.53, 12.84, 31.91], [1.13, 14.42, 30.46], [2.52, 12.91, 28.98], [0.9, 14.45, 27.44]], "largest_force_eV_per_A": 0.109}, "notes_on_the_results": {"warnings": ["Alone, the slab of Si₃N₄ has states deep in its gap, as a face that isn't fully reconstructed does. Its bare levels, the dipole and the work may therefore be far from a real surface's, and so may the line-up where the crystals hardly bond.", "Relaxation hadn't settled in the joined cell (0.11 eV/Å)."]}, "run_times": ["structure search with the learned potential PET-MAD and D3 (248 atoms): 678 s on 16 vCPUs (AMD EPYC).", "r²SCAN+rVV10 potentials and edges of a bulk crystal in our DFT code (28 atoms): 8 s on 16 vCPUs (AMD EPYC).", "HSE06 band edges of a bulk crystal in our DFT code (28 atoms): 12 s on 16 vCPUs (AMD EPYC).", "r²SCAN+rVV10 relaxation of a slab in our DFT code, 5 runs (248 atoms): 3,579 to 3,965 s each on 60 vCPUs (Intel Xeon).", "r²SCAN+rVV10 single point of a slab in our DFT code, 2 runs (248 atoms): 650 to 1,248 s each on 60 vCPUs (Intel Xeon).", "r²SCAN+rVV10 relaxation of a slab in our DFT code, 3 runs (80 to 168 atoms): 43 to 474 s each on 16 vCPUs (AMD EPYC, Intel Xeon).", "r²SCAN+rVV10 single point of a slab in our DFT code, 3 runs (80 to 168 atoms): 19 to 161 s each on 16 vCPUs (Intel Xeon)."]}